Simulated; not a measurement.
{"formula": "La2W2Si2C", "space_group": "C2/m", "property": "Bader charges", "method": {"name": "r²SCAN, with Bader's analysis of the density", "program": "our DFT code", "known_error": "In our tests on over 100 crystals, our DFT code's and VASP's mean charges of an element differed by 0.01 e in the median, and by about 0.3 e at most, in perchlorates, where our DFT code's match a calculation with all the electrons."}, "notes": ["A Bader charge is not an oxidation state: in a salt it's usually smaller, and in an alloy it also counts how the atoms share the space.", "Our own script averages the atoms' charges, and gives any maximum of the density on a bond between two like atoms of a non-metal or metalloid to those atoms.", "Electrons between the atoms, as in an electride, count as an atom's unless the density has a maximum there.", "The values leave out spin–orbit coupling."], "values": {"mean_charges_e": {"La": 1.49, "W": 0.32, "Si": -0.97, "C": -1.68}, "mean_basin_volumes_Å3": {"La": 21.3, "W": 18.7, "Si": 21.1, "C": 14.4}}, "structure": {"cell": {"a": 11.303, "b": 3.997, "c": 7.497, "beta": 126.32}, "sites": [["La", "4i", 0.4217, 0, 0.6953], ["W", "4i", 0.2053, 0, 0.0752], ["Si", "4i", 0.1382, 0, 0.6827], ["C", "2a", 0, 0, 0]], "relaxed_in": "r²SCAN", "starting_structure": "a calculated one from the Alexandria database"}, "ground_state": {"method": "r²SCAN", "program": "our DFT code", "energy_above_hull_meV_per_atom": 12, "magnetic_order": "none"}, "run_times": {"this_property": ["Our DFT code, r²SCAN single point with Bader charges (7 atoms, 720 k-points): 14 s on 16 vCPUs (AMD EPYC)."]}}